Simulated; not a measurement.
{"what": "Modifying a surface, as before an etch: added Cl, on bare Rh(100)", "coverage": "12 Cl atoms in the cell, which is 10.5 per nm², or 3/4 for each (1×1) cell of the unreconstructed face", "series": "The coverage changes, through 1, 4, 8, 12, 16 and 24 in the cell.", "method": "Plane-wave PAW DFT in our DFT code, with a smooth cutoff centred on 570 eV, a Γ-centred 3×3 mesh, a dipole correction, and Gaussian smearing of 0.2 eV, extrapolated to zero. Slabs and gases were relaxed in r²SCAN+rVV10. RPBE and rev-vdW-DF2 are single points on the r²SCAN+rVV10 structures and lattice, and of those only rev-vdW-DF2 has dispersion. The cell keeps the untreated lattice, so a modified layer can be strained. Energies have no zero-point, thermal or spin–orbit terms, and none is a barrier. Each slab's energy had a search for lower electronic states, spin-polarised ones included. Each gas is the lowest of a few shapes, in each functional's own lowest spin, which needn't be the measured ground state.", "starting_surface": "Rh₈₀, over 114.8 Å². The slab was cut from the bulk crystal, with 5 atomic layers. The lowest 2 are held at the bulk's places.", "search": "Basin hopping with short anneals, on the learned potentials PET-MAD-XS and PET-MAD-S (1.6), which have no spin, tried 24,083 structures, with the added atoms on the surface, in its bonds and beneath it. The lowest structures at a lower coverage (repeated at other sites), at a neighbouring coverage (after a further search) and with other added elements were also tried here, first on a learned potential. The surface's own atoms could move, but none was added or lost. A structure didn't count if a molecule had come off, if two like added atoms had bonded, if one lay among the held atoms, or if it stood over 6 Å above the starting top. DFT calculated 16 of them and relaxed 3, with PET-MAD-S choosing the optimiser's steps. DFT ranked them without spin, apart from the few that had a search for lower states, and then tried 10 of the others again with spin. The lowest in this cell needn't be the real surface's form, nor one that it can reach.", "known_errors": "This kind's check against measurements passed for structures, and missed for energies and levels. In r²SCAN+rVV10, 25 bond lengths of adatoms on metals, Si and Ge were off by a mean 1.3% (0.03 Å), and the commonest site was right in all 30 layers, though for I on Ni(100) the lowest structure was a rebuilt one, and not the measured overlayer. It overbound H, O, Cl and I on metals by a mean 12% of the bond to the free atom (0.41 eV in 14 cases, against a mark of 8%), and by 28% in the four with a halogen. On those 14, rev-vdW-DF2 erred by 12% and RPBE by 5%. They take the lowest calculated coverage, which can be below the measured one. In r²SCAN+rVV10, eight changes of a work function, ionisation energy or electron affinity were off by a mean 38% (0.51 eV, against a mark of 25%), and 11 of 12 measured signs were right. The largest error was 87% (2.6 eV), for O on diamond, where the search found a rebuilt layer that the real surface needn't have. Against nine measured enthalpies of reactions among main-group gases, the bare electronic energies were off by a mean 2% (0.16 eV) in r²SCAN+rVV10, 8% in RPBE, 5% in rev-vdW-DF2 and 2% in HSE06. Against four of tungsten's fluorides, which also lack spin–orbit coupling, r²SCAN+rVV10 overbound by a mean 7% (0.9 eV). Removal energies haven't been checked against measurements, and aren't etch rates. They can jump by several eV between coverages, with how well the hole heals. Of about 1,600 whose remaining atoms another calculation also reached, a fifth were over 10% lower with the rest in its lowest known form. RPBE's removal energies can be far below the others'. In one test each on Si, TiN and HfO₂, relaxing the slabs in RPBE at its own volume raised them by 1, 5 and 19% (up to 0.65 eV), which closed under a fifth of that difference. A second search, twice as hard and from another seed, ended over 0.05 eV a cell above or below the first in 3 of 78 plain overlayers, and in 33 of 76 rebuilt layers. Those 33 differed by a median 3% of the mean reaction energy (0.04 eV), and four by over 10%. On the same structures and one k-point, VASP differed from our DFT code by a mean 0.7% in both 173 reaction energies (0.01 eV) and 100 removal energies (0.03 eV).", "doubts": ["Some of these results are doubtful; see the notes after them."], "lowest_structure_in_r²SCAN+rVV10": "The added atoms lie on the surface, and break none of its back bonds.", "reaction_energies_eV (negative is downhill)": [{"reaction": "1/2 Cl₂(g) → Cl(surface)", "mean_from_the_starting_surface": {"r²SCAN+rVV10": -2.04, "RPBE": -1.13, "rev-vdW-DF2": -1.75}, "methods_on_its_sign": "they agree", "mean_from_8_to_12_in_the_cell": {"r²SCAN+rVV10": -1.18, "RPBE": -0.31, "rev-vdW-DF2": -1.01}}, {"reaction": "Cl(g) → Cl(surface)", "mean_from_the_starting_surface": {"r²SCAN+rVV10": -3.35, "RPBE": -2.43, "rev-vdW-DF2": -3.17}, "methods_on_its_sign": "they agree"}, {"reaction": "HCl(g) → Cl(surface) + 1/2 H₂(g)", "mean_from_the_starting_surface": {"r²SCAN+rVV10": -1.08, "RPBE": -0.23, "rev-vdW-DF2": -0.89}, "methods_on_its_sign": "they agree"}], "taking_off_an_atom": {"about": "The energy to take one atom of the surface into the gas, alone or with ligands from within 5 Å. PET-MAD-S ranked up to 12 unlike atoms that have enough within that reach, mostly with only their own and the nearest others, and DFT relaxed what the easiest of those left behind. That had no further search, so each value is an upper bound on its reaction's energy in this cell. A lone atom was taken from a modified site. Bonds and moves are net changes, since a like atom can drop into the hole. Only these products were tried.", "from_this_surface": [{"leaves_as": "Rh(g)", "its_unpaired_electrons_in_r²SCAN+rVV10": 3, "energy_eV": {"r²SCAN+rVV10": 6.01, "RPBE": 4.92, "rev-vdW-DF2": 6.27}, "methods_on_the_sign": "they agree", "bonds_cut": {"Rh–Rh": 8, "Rh–Cl": 2}, "net_bonds_gained_by_the_rest": {"Rh–Cl": 1}, "atoms_tried": 1, "largest_move_of_the_rest_Å": 0.77, "doubts": ["Some of these results are doubtful; see the notes after them."], "notes_on_the_results": {"doubts": ["It's magnetic in r²SCAN+rVV10 (8.7 μB over all atoms) but hardly or not at all in RPBE, so that may be r²SCAN's known excess of magnetism."]}}, {"leaves_as": "RhCl₃(g)", "its_unpaired_electrons_in_r²SCAN+rVV10": 2, "energy_eV": {"r²SCAN+rVV10": 4.06, "RPBE": 0.47, "rev-vdW-DF2": 3.6}, "methods_on_the_sign": "they agree", "bonds_cut": {"Rh–Rh": 8, "Rh–Cl": 10}, "net_bonds_gained_by_the_rest": {"Rh–Cl": 1}, "its_ligands": "It had 2 of its 3 ligands, but by the net change it left 1 of those behind, and took 2 from other atoms.", "atoms_tried": 1, "largest_move_of_the_rest_Å": 1.1, "doubts": ["Some of these results are doubtful; see the notes after them."], "notes_on_the_results": {"doubts": ["It's magnetic in r²SCAN+rVV10 (8.8 μB over all atoms) but hardly or not at all in RPBE, so that may be r²SCAN's known excess of magnetism.", "In r²SCAN+rVV10 the program warned of: unconfirmed state.", "In RPBE the program warned of: unconfirmed state.", "In rev-vdW-DF2 the program warned of: unconfirmed state."]}}], "from_the_starting_surface": [{"leaves_as": "Rh(g)", "its_unpaired_electrons_in_r²SCAN+rVV10": 3, "energy_eV": {"r²SCAN+rVV10": 6.48, "RPBE": 5.55, "rev-vdW-DF2": 6.83}, "methods_on_the_sign": "they agree", "bonds_cut": {"Rh–Rh": 8}, "atoms_tried": 1, "largest_move_of_the_rest_Å": 0.04, "doubts": ["Some of these results are doubtful; see the notes after them."], "notes_on_the_results": {"doubts": ["In r²SCAN+rVV10 the program warned of: unconfirmed nonmagnetic state."]}}]}, "the_modified_layer": {"about": "All in r²SCAN+rVV10, as means over each group. For the surface's own atoms, two numbers are the values before and after the modification. Bonds are judged by distance. A back bond joins two of the starting surface's atoms, other than H and terminal groups, and counts as broken once it's 25% longer or another atom has gone into it. ICOHP (more negative for a stronger covalent bond, and not a bond energy) and the bond order ICOBI come from our DFT code's own, still provisional projection, and compare only between bonds of the same elements. Bader's charges are left out where their basins are in doubt. Löwdin's depend on the projection, and show only trends.", "added_atoms": [{"atoms": "8 Cl, bonded to 2 Rh", "height_over_those_Å": 1.93, "Bader_charge_e": -0.41, "Löwdin_charge_e": -0.28, "Cl–Rh": {"length_Å": 2.386, "ICOHP_eV": -2.13, "ICOBI": 0.31}}, {"atoms": "4 Cl, bonded to 4 Rh", "height_over_those_Å": 1.52, "Bader_charge_e": -0.33, "Löwdin_charge_e": -0.09, "Cl–Rh": {"length_Å": 2.433, "ICOHP_eV": -1.64, "ICOBI": 0.22}}], "lowest_and_highest_added_atom_over_the_starting_top_Å": [1.57, 1.98], "mean_distance_to_the_nearest_like_added_atom_Å": {"Cl": 3.23}, "the_surface's_atoms": [{"atoms": "16 Rh, bonded to 2 Cl of the added atoms", "rise_Å": 0.05, "Bader_charge_e": [-0.04, 0.26], "change_of_Löwdin_charge_e": 0.2, "back_bonds_an_atom": {"before": 8.0, "kept": 8.0}, "kept_back_bonds": {"to": "Rh", "length_Å": [2.65, 2.673], "ICOHP_eV": [-1.33, -1.17], "ICOBI": [0.267, 0.232]}}], "broken_back_bonds_in_the_cell": 0, "the_cell's_net_and_summed_absolute_moments_μB": {"after": [8.35, 9.0], "note": "8.5 of that last sum lies on the held atoms at the slab's back, and not in the modified layer."}}, "levels_eV": {"work_function_before_and_after": {"r²SCAN+rVV10": [5.2, 5.6], "RPBE": [4.92, 5.29], "rev-vdW-DF2": [5.38, 5.6]}, "its_change": {"r²SCAN+rVV10": 0.4, "RPBE": 0.37, "rev-vdW-DF2": 0.22}}, "other_structures": {"others_that_r²SCAN+rVV10_relaxed_to_within_0.01_to_0.2_eV_a_cell": 1, "some_with_other_sites_or_bonds (which needn't be the next lowest)": [{"r²SCAN+rVV10_energy_above_this_one_eV_a_cell": 0.72, "added_atoms": "7 Cl bonded to 2 Rh; 3 Cl bonded to 3 Rh; 1 Cl bonded to 1 Rh; 1 Cl bonded to 4 Rh. Broken bonds of the surface's own: 8. New ones: 2."}]}, "structure": {"about": "Relaxed in r²SCAN+rVV10, in Cartesian Å, and without its 32 deepest atoms.", "cell": [[10.714, 0.0, 0.0], [0.0, 10.714, 0.0], [0.0, 0.0, 27.0]], "added": ["Cl 8.04 7.11 11.50", "Cl 0.00 1.75 11.50", "Cl 2.68 7.11 11.50", "Cl 5.36 1.75 11.50", "Cl 8.04 3.61 11.49", "Cl 5.36 8.96 11.49", "Cl 0.00 8.96 11.49", "Cl 2.68 3.61 11.49", "Cl 8.04 0.00 11.08", "Cl 10.71 5.36 11.08", "Cl 2.68 0.00 11.08", "Cl 5.36 5.36 11.08"], "others": ["Rh 6.70 1.35 9.56", "Rh 9.38 6.71 9.56", "Rh 1.34 1.35 9.56", "Rh 4.02 6.71 9.56", "Rh 4.02 1.35 9.56", "Rh 6.69 6.71 9.56", "Rh 9.37 1.35 9.56", "Rh 1.34 6.71 9.56", "Rh 6.69 4.01 9.56", "Rh 9.37 9.36 9.56", "Rh 1.34 4.01 9.56", "Rh 6.70 9.36 9.56", "Rh 9.38 4.01 9.56", "Rh 1.34 9.36 9.56", "Rh 4.02 9.36 9.56", "Rh 4.02 4.01 9.56", "Rh 5.36 5.36 7.72", "Rh 8.04 0.00 7.72", "Rh 0.00 5.36 7.72", "Rh 2.68 0.00 7.72", "Rh 5.36 2.64 7.69", "Rh 8.04 8.00 7.69", "Rh 2.68 8.00 7.69", "Rh 0.00 2.64 7.69", "Rh 8.04 2.72 7.69", "Rh 0.00 8.08 7.69", "Rh 2.68 2.72 7.69", "Rh 5.36 8.08 7.69", "Rh 5.36 10.71 7.63", "Rh 8.04 5.36 7.63", "Rh 0.00 10.71 7.63", "Rh 2.68 5.36 7.63", "Rh 4.02 1.34 5.78", "Rh 6.70 6.70 5.78", "Rh 6.70 1.34 5.78", "Rh 1.34 6.70 5.78", "Rh 4.02 6.70 5.78", "Rh 9.38 6.70 5.78", "Rh 9.37 1.34 5.78", "Rh 1.34 1.34 5.78", "Rh 4.02 4.02 5.78", "Rh 4.02 9.38 5.78", "Rh 6.70 4.02 5.78", "Rh 6.70 9.38 5.78", "Rh 9.37 9.38 5.78", "Rh 1.34 4.02 5.78", "Rh 1.34 9.38 5.78", "Rh 9.38 4.02 5.78"]}, "notes_on_the_results": {"doubts": ["It's magnetic in r²SCAN+rVV10 (9.0 μB over all atoms) but hardly or not at all in RPBE, so that may be r²SCAN's known excess of magnetism.", "Of the starting surface: In r²SCAN+rVV10 the program warned of: unconfirmed nonmagnetic state."]}, "run_times": ["r²SCAN+rVV10 relaxation of the starting surface in our DFT code, with other functionals' single points (80 atoms): 3,024 s on 16 vCPUs (AMD EPYC).", "r²SCAN+rVV10 relaxations of a gas in our DFT code, with other functionals' single points, 6 runs (1 to 4 atoms): 29 to 3,196 s each on 8 vCPUs (AMD EPYC, AMD EPYC 9755).", "relaxations with the treatment undone, on the learned potential PET-MAD-S (1.6): 24 s on 32 vCPUs (Intel Xeon 6975P-C).", "r²SCAN+rVV10 relaxations of the surfaces that products leave behind, in our DFT code, with other functionals' single points, 2 runs (79 to 88 atoms): 1,570 to 6,310 s each on 32 vCPUs (AMD EPYC).", "basin hopping on the learned potentials PET-MAD-XS and PET-MAD-S (1.6), 3 runs (92 atoms): 1,370 to 2,389 s each on 16 vCPUs (AMD EPYC, Intel Xeon).", "r²SCAN+rVV10 relaxations of a coverage's candidates in our DFT code, with other functionals' single points, 2 runs (92 atoms): 7,562 to 15,793 s each on 32 vCPUs (Intel Xeon).", "relaxations with a learned potential, and not DFT, 3 runs (92 atoms): 1 to 2 s each on one shared H100."]}